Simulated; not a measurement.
{"formula": "Zn4BeS5", "space_group": "I-4m2", "property": "point defect", "of": {"defect": "Li on Zn's site", "site": ["Zn", "4e", 0, 0, 0.1981]}, "method": {"name": "HSE06 supercell at one k-point, with the atoms held where r²SCAN left them after a search in PBEsol, and corrected for its size", "program": "VASP 6.6.1, with our DFT code for the band gap and the permittivities, and pydefect 0.10.1 for the correction", "known_error": "Only two deep acceptors' levels were checked, which were 0.06 and 0.13 eV deeper than measured; it binds localised holes less deeply than our study in r²SCAN, by up to 2 eV in the widest gaps."}, "notes": ["Charges from +1 to −1 were calculated, in a supercell of 90 atoms whose images lie 11.2 Å apart. There, at one mean-value k-point, away from Γ, VASP relaxed nine defect structures with PBEsol, and then, with r²SCAN, the best at each charge that the defect held. A relaxation stops, often at its first step in the second functional, once it is predicted to gain under 4 meV more in the first or 8 meV in the second, and that gain is counted. One that runs out of steps may have up to 50 meV left. The size correction (after Kumagai and Oba) uses a static permittivity of 8.2 to 8.5 by axis. Of two sites it is on the one that is lowest at a charge of −1, by 0.02 eV in PBEsol. Its other charges were started only there, and on another site its levels may differ.", "This Li has no valence electron left to give once the defect's charge is −1, so at +1 the further holes are on the host's atoms. Only the nearest neighbours are listed, so longer bonds may be left out.", "The remaining notes are on the crystal's structure and ground state.", "The gap in r²SCAN is typically 20 to 30% too narrow, by our tests."], "caution": "Some of these results are doubtful; see the notes after them.", "structure": {"cell": {"a": 3.726, "c": 26.625}, "sites": [["Zn", "4e", 0, 0, 0.1981], ["Zn", "4e", 0, 0, 0.4057], ["Be", "2a", 0, 0, 0], ["S", "2c", 0, 0.5, 0.25], ["S", "4f", 0, 0.5, 0.042], ["S", "4f", 0, 0.5, 0.6462]], "relaxed_in": "r²SCAN", "starting_structure": "a calculated one, made by putting other elements into a structure from the Materials Project or the Crystallography Open Database and relaxing it with the learned potential PET-OMat"}, "values": {"host_band_gap_eV": 3.75, "stable_charges": null, "transition_levels": [{"charges": "+1/0", "above_valence_band_eV": null, "below_conduction_band_eV": null}, {"charges": "0/-1", "above_valence_band_eV": null, "below_conduction_band_eV": null}]}, "ground_state": {"method": "r²SCAN", "program": "our DFT code", "energy_above_hull_meV_per_atom": 22, "magnetic_order": "none"}, "notes_on_the_results": {"notes": ["VASP then ran HSE06 on three of the defect's structures and on the perfect cell, with the atoms held. Those are the states that were stable in r²SCAN or might become so, and the hybrid hasn't tested any other charge. The valence-band top is the perfect cell's highest level, moved by r²SCAN's step from its k-point to the true top, and the gap of 3.8 eV is HSE06's by our DFT code.", "As the Fermi level rises through the gap, the defect's charge seems to go from +1 to 0, then −1. (+1/0) isn't settled: at a charge of 0, the study in r²SCAN, with self-interaction taken out, traps its hole, and the hybrid binds it less than that study does, and by under 0.6 eV if at all, on a structure from that study. The charge of +1 may not be stable at all, since the state at a charge of 0 may lie lower. (0/−1) isn't settled: at a charge of 0, the study in r²SCAN, with self-interaction taken out, traps its hole, and the hybrid binds it less than that study does, and by under 0.6 eV if at all, on a structure from that study. Whatever that state's energy, the charges +1 and −1 cross 0.12 eV above the valence-band top and 3.63 eV below the conduction-band bottom, so the acceptor level is at least that deep.", "Counting from the valence-band top, the study from r²SCAN's energies, in the same gap, has (0/−1) at 0.30 eV. That study's energy at a charge of 0 isn't plain r²SCAN's, whose self-interaction tends to spread a carrier. The trapped hole's energy is taken from its orbital, as calculated in the same structure without that carrier.", "At a charge of −1, it has 4 S at 2.34 Å, where Zn had 4 S at 2.32 Å. At a charge of +1, it has 4 S at 2.23 to 2.37 Å, where Zn had 4 S at 2.32 Å, and lies 0.4 Å off the site, and 2 S atoms have moved 0.9 Å off their sites, and two S have formed a bond of 2.13 Å.", "With self-interaction taken out, the study in r²SCAN traps a hole 0.30 eV from the valence-band top, at a charge of 0. Methods can differ by half an eV or more on such a carrier, even on one structure.", "These further numbers aren't settled. A state at a charge of 0 isn't counted, since a carrier is bound less than in r²SCAN with its self-interaction taken out. If it is counted, then by HSE06's own states, at +1, 0 and −1, the metastable (0/−1) lies 0.02 eV above the valence-band top. The energy of so spread a hole depends on the cell. At its one k-point, the perfect crystal's highest filled level lies 0.15 eV below the valence-band top, and the hole gains up to 0.08 eV by exchange with itself.", "No starting structure put a second hole into the first one's distortion, so a state with two may lie lower than any here, which would deepen its level or add one.", "HSE06 often makes so wide a gap too narrow, by a few tenths of an eV or, in the widest, by over 2 eV, so levels may lie further from one edge or both than is given, and one just inside the true gap may be missed."]}, "run_times": {"this_property": ["Our DFT code, r²SCAN single point (10 atoms, 49 k-points): 4 s on 4 vCPUs (Intel Xeon 6975P-C).", "Our DFT code, HSE06 single point with band energies (10 atoms, 25 k-points, bands at 3 k-points): 27 s on 16 vCPUs (AMD EPYC).", "Our DFT code, r²SCAN single point with band energies (10 atoms, 144 k-points, bands at 4 k-points): 11 s on 4 vCPUs (AMD EPYC).", "Our DFT code, r²SCAN DFPT Γ-point phonons, permittivity and Born charges with their ground state (10 atoms, 49 k-points, further k-points of its own for the field's response): 24 s on 16 vCPUs (AMD EPYC).", "pydefect, finite-size charge corrections, 16 runs: 2 to 6 s each on 4 vCPUs (AMD EPYC), summing to 47 s.", "Its runs, timed or not, include those on the perfect crystal, and the semilocal search for the defect's structures."]}}